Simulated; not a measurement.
{"formula": "BaZnOTe", "space_group": "P6_3mc", "property": "second-order optical susceptibility", "method": {"name": "r²SCAN perturbation theory to third order, for the electrons at low frequency with the ions held, on the structure from r²SCAN+rVV10", "program": "The DFT code, with our own scripts for the figures over directions", "known_error": "In our tests on 17 crystals with gaps over 1.5 eV in r²SCAN, a main entry was typically 15% from the one measured with infrared light and at worst 3 times it, in NaNO₂, and small entries were far rougher."}, "notes": ["The response has local fields but no excitons, and keeps r²SCAN's own gap, which is about 2.4 eV on its k-mesh, though a mesh can miss the band edges.", "d is half of χ⁽²⁾, in Voigt's notation with x along a and z along c. Symmetry, and Kleinman's at low frequency, gives the entries that aren't listed, and all change sign in the inverted crystal.", "A powder's d is Kurtz and Perry's root mean square over orientations, which ignores phase matching. The largest d is a size, without its sign.", "r²SCAN can make the gap of an oxide of Zn far too narrow and the electrons' response too large, as in our tests it made ZnO's d₃₃ three times what Zu et al. (arXiv:2304.14532) measured.", "The values leave out spin–orbit coupling.", "The remaining notes are on the crystal's structure and ground state.", "The gap of an oxide of Zn, Cd, In or tetravalent Sn in r²SCAN+rVV10 is often half the real one.", "With spin–orbit coupling a gap in r²SCAN+rVV10 is usually too narrow, so it needn't be nearer the real one than the gap without."], "structure": {"cell": {"a": 4.306, "c": 12.624}, "sites": [["Ba", "2b", "1/3", "2/3", 0], ["Zn", "2b", "1/3", "2/3", 0.3008], ["O", "2b", "1/3", "2/3", 0.4503], ["Te", "2a", 0, 0, 0.2207]], "relaxed_in": "r²SCAN+rVV10", "starting_structure": "a calculated one from the Open Quantum Materials Database"}, "values": {"powder_d_pm_per_V": 4.88, "largest_d_with_pump_and_harmonic_polarised_alike_pm_per_V": 12.0, "light_polarised_for_that_d": "along c", "d_pm_per_V": {"d33": 12.0, "d31": -1.67}, "refractive_indices_for_light_polarised": {"across c": 2.518, "along c": 2.118}, "miller_ratio_pm_per_V": 0.046}, "ground_state": {"method": "r²SCAN+rVV10", "program": "dft", "energy_above_hull_meV_per_atom": 48, "magnetic_order": "none"}, "notes_on_the_results": {"notes": ["Miller's ratio is the powder's d over the cube of the mean linear susceptibility. The run bounds its own numerical error at 0.01 pm/V in an entry of d.", "The remaining notes are on the crystal's structure and ground state.", "The crystal's relaxation began in space group Cmc2_1 with 8 atoms in the primitive cell, and ended within 0.03 Å of the higher symmetry of space group P6_3mc.", "Another structure of this formula, one from Alexandria in space group P6_3mc too but with its atoms arranged differently, lies 14 meV per atom below the crystal."]}, "run_times": {"this_property": ["r²SCAN DFPT Raman tensors and χ⁽²⁾ with their ground state (8 atoms, 72 k-points, 400-point k-mesh for the density and further k-points of its own for the field's response): 5.5 min on 16 vCPUs (Intel Xeon)."]}}